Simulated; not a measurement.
{"formula": "AgSO3", "space_group": "P2_1/c", "property": "orbital make-up of the electronic states", "method": {"name": "r²SCAN, with Löwdin's projections of the states", "program": "our DFT code", "known_error": "In our tests on 61 crystals, our DFT code and VASP agreed within 0.05 eV on a centre and 1 point on a share nine times in ten, but another choice of orbitals often changes a share by 10 to 60% of itself, and typically moves a centre by 0.1 eV, or by 0.3 for an early metal's d and 0.7 for a metal's p."}, "notes": ["Our DFT code projects the states on free atoms' orbitals, made orthogonal by Löwdin's method, and our own script averages over energy, so counts and shares are approximate.", "A shell's centre is the mean energy of the middle 80% of its filled states, over all its element's atoms, and its marks are the means around their 10% and 90% points. Its count includes its share of the bonds, so a formally empty shell has one too.", "Energies are from the valence-band top, and states are counted down to −12 eV. A shell may have gaps between its marks, so its centre is a mean and needn't be a level. Weight in a distant band can pull a mark far out, and the centre too.", "The shares of the highest filled and the lowest empty state are means over any states that are degenerate with them. Those within 0.3 eV can differ, since a flatter band nearby can outweigh that state.", "The remaining notes are on the crystal's structure and ground state.", "r²SCAN puts Cu's and Ag's filled d levels too high, so such a compound's gap is typically 0.8 to 1.5 eV too narrow, and can close."], "caution": "Some of these results are doubtful; see the notes after them.", "structure": {"cell": {"a": 5.707, "b": 6.04, "c": 10.19, "beta": 119.96}, "sites": [["Ag", "4e", 0.1984, 0.1162, 0.2559], ["S", "4e", 0.1527, 0.6215, 0.0663], ["O", "4e", 0.0068, 0.7798, 0.1092], ["O", "4e", 0.2373, 0.7116, 0.9638], ["O", "4e", 0.3629, 0.4958, 0.1937]], "relaxed_in": "r²SCAN", "starting_structure": "a calculated one from the Alexandria database"}, "values": {"filled_shells": {"Ag 4d": {"electrons_per_atom": 10.0, "centre_eV": -0.96, "lower_mark_eV": -2.5, "upper_mark_eV": -0.3}, "S 3p": {"electrons_per_atom": 1.8, "centre_eV": -7.41, "lower_mark_eV": -11.9, "upper_mark_eV": -3.7}, "O 2p": {"electrons_per_atom": 4.8, "centre_eV": -3.97, "lower_mark_eV": -7.4, "upper_mark_eV": -1.2}}, "shares_within_0.3_eV_of_the_valence_band_top_percent": {"Ag 4d": 66, "O 2p": 31, "S 3p": 1, "the rest": 3}, "shares_within_0.3_eV_of_the_conduction_band_bottom_percent": {"O 2p": 7, "S 3p": 7, "Ag 4d": 1, "the rest": 85}, "shares_of_the_highest_filled_state_percent": {"Ag 4d": 64, "O 2p": 35, "the rest": 1}, "shares_of_the_lowest_empty_state_percent": {"S 3p": 7, "O 2p": 7, "Ag 4d": 1, "the rest": 85}}, "ground_state": {"method": "r²SCAN", "program": "our DFT code", "energy_above_hull_meV_per_atom": 62, "magnetic_order": "none"}, "notes_on_the_results": {"notes": ["What a shell has below the lowest energy that is counted, as in the 2s bands of N, O and F, is left out, so its count can be short. That limit may run through a band here, so the marks and centres of S 3p may depend on it.", "The rest of the states lies in shells that aren't named, such as most elements' outer s, or in no orbital, as between the atoms. At the conduction-band bottom it is so large that the named shells are a poor description. Most metals' empty p shells aren't projected on, so their neighbours' counts and shares take in part of that weight."]}, "run_times": {"this_property": ["Our DFT code, r²SCAN single point with density of states (20 atoms, 60 k-points, 630-point k-mesh for the density of states): 34 s on 16 vCPUs (AMD EPYC)."]}}